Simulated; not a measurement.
{"formula": "BaCoGe2", "space_group": "Cmcm", "property": "plasma frequency and Fermi velocity", "method": {"name": "r²SCAN", "program": "The DFT code and BoltzTraP2 26.3.1", "known_error": "In our tests on 28 metals, its plasma frequencies missed the measured ones by 13% in the median and were mostly too high, most of all in the magnets Fe and FeSn, at 1.7 and 2.6 times the measured."}, "notes": ["BoltzTraP2 interpolated the bands from 3244 irreducible k-points. The sums over the Fermi surface are at 300 K, without spin–orbit coupling. The plasma frequency is Drude's, unscreened. All electrons are taken to have one mean free path λ, which isn't calculated. Correlations that make electrons heavier are left out.", "These are the figures of the magnetic order that is given, and can change much with that order.", "The remaining notes are on the crystal's structure and ground state.", "r²SCAN puts the magnetic metals Cr, Fe and Co too low in energy beside many of their compounds, so one that has been made can seem unstable, most of all where that element is among its competing phases.", "r²SCAN can give a metal moments that are too large, or that the real one lacks, and can choose the wrong order."], "caution": "The crystal's structure or ground state is in some doubt; see the notes after the results.", "structure": {"cell": {"a": 4.747, "b": 18.044, "c": 4.193}, "sites": [["Ba", "4c", 0, 0.1068, 0.25], ["Co", "4c", 0, 0.3195, 0.25], ["Ge", "4c", 0, 0.4587, 0.25], ["Ge", "4c", 0, 0.7507, 0.25]], "relaxed_in": "r²SCAN", "starting_structure": "a guess, made by putting other elements into a known structure and scaling its cell"}, "values": {"plasma_frequency_eV": 2.49, "rms_fermi_velocity_1e5_m_per_s": 3.64, "resistivity_times_mean_free_path_1e-16_ohm_m2": 30.7, "lowest_plasma_frequency_eV": 1.08, "highest_plasma_frequency_eV": 3.72, "resistivity_times_mean_free_path_along_best_axis_1e-16_ohm_m2": 13.5, "resistivity_times_mean_free_path_along_worst_axis_1e-16_ohm_m2": 147}, "ground_state": {"method": "r²SCAN", "program": "dft", "energy_above_hull_meV_per_atom": 160, "magnetic_order": "antiferromagnetic"}, "notes_on_the_results": {"notes": ["The plasma frequency is 3.72 eV along c, 1.89 along a and 1.08 along b, with a root mean square of 2.49. On their own k-mesh, these sums have 0.40 states per eV and atom at the Fermi level.", "The resistivity times λ is 13.5 × 10⁻¹⁶ Ω m² along c, 58.8 along a and 147 along b, with a harmonic mean of 30.7.", "The remaining notes are on the crystal's structure and ground state.", "In its magnetic order, a distortion strains the crystal by up to 0.7% and shifts atoms by up to 0.05 Å, which is averaged out in the structure that is given."]}, "run_times": {"this_property": ["r²SCAN single point with band energies, 16 runs (16 atoms, 288 k-points, spin-polarised): from 60 s (bands at 64 k-points) to 2.0 min (bands at 320 k-points) on 16 vCPUs (AMD EPYC), summing to 27 min.", "BoltzTraP2, band interpolation and Boltzmann transport, 4 runs (16 atoms, 18 bands): from 4 s (64 irreducible k-points) to 10 s (1,200 irreducible k-points) on 4 vCPUs (AMD EPYC), summing to 24 s.", "BoltzTraP2, band interpolation and Boltzmann transport (16 atoms, 18 bands, 3,244 irreducible k-points): 53 s on 32 vCPUs (AMD EPYC).", "Together these used 7.7 vCPU-hours."]}}